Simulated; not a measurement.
{"property": "capture of carriers at a defect's level", "host": "zinc-blende GaAs", "formula": "GaAs", "space_group": "F-43m", "defect": "B on a site of Ga next to a vacancy of As", "symbol": "B_Ga–v_As", "level": "(0/-1)", "series": ["Capture at the levels of B_Ga–v_As in zinc-blende GaAs", "Capture at the (0/-1) level of B_Ga in zinc-blende GaAs, alone and with a neighbouring defect", "Capture at the (0/-1) level of v_As in zinc-blende GaAs, alone and with a neighbouring defect"], "method": "Every value is calculated by DFT, and not measured, in our plane-wave PAW DFT code. Each is under its method's name: the screened hybrid HSE06; DD-r²SCAN, which is r²SCAN with a share of 1/ε∞ = 0.086 of unscreened exact exchange; the middle-range hybrid HISS; or plain r²SCAN, whose gap is too narrow. The cell has 216 sites, on r²SCAN's lattice, with one mean-value k-point and smooth cutoffs centred on 300 eV (HSE06 and HISS) and 360 eV (DD-r²SCAN and r²SCAN). The defect's runs and the band edges take large frozen cores for As. Each charge's start came from a search of many sites, shapes and spins in r²SCAN and HSE06, on an earlier build. HSE06 relaxed those starts. To find two states that a downhill path joins, one charge's structure is then given the other charge and relaxed. Each method relaxed both states at those spins, and followed each along the line through the minima, with closed shells kept unpolarised. Lower electronic states were searched for at both minima's structures, and not at the other points. The points take a looser SCF tolerance than the default, which moved a test's energy by under 0.2 meV. Where the carrier leaves its orbital on the defect, the difference of the two curves is extended as a straight line. Levels have Kumagai and Oba's correction (Phys. Rev. B 89, 195205), and count from that method's own band edges. The ions beyond the cell are added, as a second vibration that a point charge displaces, to the relaxation energies, Huang–Rhys factors, light, barriers and cross-sections. Cross-sections follow Alkauskas, Yan and Van de Walle (Phys. Rev. B 90, 075202), on each method's anharmonic curves. All take HSE06's electron–phonon coupling with the bands within 26 meV of the edge, uncorrected for the cell's charge, and a point charge's Sommerfeld factor at HSE06's harmonic mean mass. That analysis is by our own code. There is no spin–orbit coupling, dispersion term, vibrational entropy or narrowing of the gap by vibrations.", "lab_check": {"result": "This kind missed most of the marks that were set before it was compared with measurements. Only its levels passed. The figures are HSE06's, mostly for Si, Ge and GaN, and no gate oxide or silicon nitride was checked.", "levels": "Passed in HSE06 and DD-r²SCAN, and missed in the other two. 55 of 57 were found, and missed by 0.13 eV on average (10% of the gap), and by up to 0.67. DD-r²SCAN's missed by 0.13, HISS's by 0.18 and r²SCAN's by 0.28. Differences within a host missed by 0.14 eV, which is 90% of their mean size, though those over 0.2 eV had the right sign in 93% of pairs. The only three in oxides (Ga₂O₃ and ZnO) were all about 0.4 eV too shallow (34 to 71% of their depth). HSE06's gaps of GaN and AlN are 8% too narrow, and the other hybrids' 5 to 16% too wide. Oxides' gaps may be further off.", "relaxation_energies": "Missed. 20 were too large by 0.17 eV on average (53% of the measured mean), as an offset and not a factor, and the other hybrids' were larger still. In GaN about 0.07 eV of that comes from how the measured ones are defined. Changes within a host were good to 28%, and those over 0.1 eV had the right sign in 96% of pairs. Ten phonon energies were 37% too low, largely as they leave out the ions beyond the cell.", "light": "Missed. All 16 energies were too low, by 0.45 eV on average (17%; DD-r²SCAN's missed by 12% and HISS's by 11%) and by up to 1.3 in ZnO, though changes over 0.2 eV within a host all had the right sign. Ten widths in GaN were within 11% on average, but their order was unreliable.", "cross_sections": "Missed badly. 30 of 44 got a value. The 16 that release under three times their relaxation energy were off by a median factor of 10, and by up to 10⁵. The other 14 were off by a median factor of about 6,000, and by up to 10¹⁰ or more, nearly all too low, as were all 7 at attractive centres.", "barriers": "Missed. The cross-sections' own had a value for only 11, which missed by 0.02 eV on average, or as much as their size. Of the 16 classical barriers on the curves, 8 were under 0.1 eV, and the rest were 0.12 to 2.3 eV. So a high barrier or a small cross-section here doesn't show that the real capture is slow."}, "known_error": "A random sample, of 69 levels of 25 defects, was repeated in HSE06 in a cell about twice as large, at one k-point. In gaps over 2 eV the levels moved by 0.3% of the gap on average, the relaxation energies by 1.5% of their mean and the barriers by 5% of theirs. In narrower gaps those were 1.3%, 7% and 27%, the last mostly in a few cases. Cross-sections typically moved under twofold, but at worst by over 10⁵ (in Ge). By the later, fuller set of those repeats, about one in nine distances between the minima, and one in seven Huang–Rhys factors, moved by 10% or more. Searching 26 crossings in all coordinates changed their barriers by about 20% of their mean, and lowered 5 by over 0.1 eV. In a small cell, VASP's HSE06 repeated 172 sums of the two relaxation energies to 0.3% of their mean in the wider gaps, and to 0.5% in the narrower. In one more it ended in another electronic state, and was 55% higher. A barrier that rests on an extended curve is rough. Searching 61 defects again, with three times the random moves, found a lower state at 7 of their 183 stable charges (4%).", "definitions": "Q is the mass-weighted distance along the straight line from the higher charge's minimum (x = 0) to the lower's (x = 1). A charge's relaxation energy is its energy at the other's structure above its own minimum. Its phonon energy is from the cell's curvature along Q about that minimum, and its Huang–Rhys factor counts the phonons in its relaxation. A barrier on the curves is the least classical energy at which the two states meet, with the carrier at its band's edge. Tunnelling or a crossing off the line can make a real activation energy far lower, and a repulsive centre's field adds to it. Marcus's is (released − λ)²/4λ, for the mean relaxation energy λ, where the two are within twofold. A capture is inverted if it releases more than the final charge's relaxation energy. Light's energies are vertical ones, between the level and that band's edge. They're given where they lie in the gap and both charges keep the carrier on the defect, and don't show that it glows. A width is at half height, for a Gaussian. It takes one vibration along the line for all those in the cell, and so is narrower than they would give wherever soft and stiff ones both take part. A cross-section is for direct capture by many phonons alone, into one final structure, and is the coefficient over √(3kT/m), with the density-of-states mass. It leaves out capture through excited or hydrogen-like states, other vibrations, Auger capture and light, so a real one can be far larger. The carrier is taken to be in its band, though many oxides trap holes by themselves. A host's atom between the sites, with an empty site beside it, has sometimes just swung aside by about 1 Å, with its bonds whole. A small v is a vacancy.", "notes_with_values_in_HSE06_unless_they_name_another_method": ["Some of these results are doubtful; see the notes after them."], "band_gap_eV": {"HSE06": 1.35, "DD-r²SCAN": 1.35, "HISS": 1.72, "r²SCAN": 0.96}, "level_above_valence_band_eV": {"HSE06": 0.92, "DD-r²SCAN": 0.93, "HISS": 1.16, "r²SCAN": 0.69}, "distance_between_the_minima_u½Å": {"HSE06": 8.26, "DD-r²SCAN": 8.45, "HISS": 9.29, "r²SCAN": 8.13}, "longest_move_of_an_atom_Å": {"HSE06": 0.71, "DD-r²SCAN": 0.74, "HISS": 0.86, "r²SCAN": 0.7}, "part_of_each_relaxation_energy_from_ions_beyond_the_cell_eV": 0.01, "states": [{"charge": 0, "net_spin_μB": 1, "structure_in_HSE06": "One B lies 0.63 Å from a 4-fold site of Ga, with 3 As at 2.05 to 2.06 Å. A 4-fold site of As is empty, 3.09 Å from the B. Of the host's other atoms, these have drawn together: Ga–Ga from 4.01 to 2.81 Å.", "relaxation_energy_eV": {"HSE06": 0.36, "DD-r²SCAN": 0.39, "HISS": 0.55, "r²SCAN": 0.32}, "phonon_energy_meV": {"HSE06": 8, "DD-r²SCAN": 9, "HISS": 10, "r²SCAN": 8}, "Huang_Rhys_factor": {"HSE06": 43.0, "DD-r²SCAN": 44.0, "HISS": 52.0, "r²SCAN": 40.0}}, {"charge": -1, "net_spin_μB": 0, "structure_in_HSE06": "One Ga lies between the sites, with 3 As at 2.57 to 2.91 Å and 2 Ga at 2.62 to 2.63 Å. One B lies 0.63 Å from a 4-fold site of Ga, with 3 As at 2.05 to 2.06 Å. A 4-fold site of Ga is empty, 1.21 Å from the Ga and 4.54 Å from the B. A 4-fold site of As is empty, 1.39 Å from the Ga and 3.09 Å from the B. The two empty sites are 2.45 Å apart. Those two atoms are 4.08 Å apart.", "relaxation_energy_eV": {"HSE06": 0.48, "DD-r²SCAN": 0.5, "HISS": 0.57, "r²SCAN": 0.46}, "phonon_energy_meV": {"HSE06": 14, "DD-r²SCAN": 14, "HISS": 14, "r²SCAN": 13}, "Huang_Rhys_factor": {"HSE06": 35.0, "DD-r²SCAN": 36.0, "HISS": 39.0, "r²SCAN": 34.0}}], "electron_capture": {"reaction": "B_Ga–v_As(0) + e⁻ → B_Ga–v_As(-1)", "centre": "neutral", "energy_released_eV": {"HSE06": 0.43, "DD-r²SCAN": 0.42, "HISS": 0.55, "r²SCAN": 0.27}, "barrier_on_the_curves_eV": {"HSE06": 0.01, "DD-r²SCAN": 0.01, "HISS": 0.0, "r²SCAN": 0.04}, "Marcus's_barrier_eV": {"HSE06": 0.0, "DD-r²SCAN": 0.0, "HISS": 0.0, "r²SCAN": 0.01}, "absorbed_light_that_frees_the_carrier_eV": {"HSE06": 0.8, "DD-r²SCAN": 0.81, "HISS": 1.1, "r²SCAN": 0.59}, "direct_multiphonon_cross_section_at_300_K_cm²": {"HSE06": 2.5e-14, "DD-r²SCAN": 1.4e-14, "HISS": 6.8e-14, "r²SCAN": 2.1e-15}, "its_range_among_the_hybrids_in_decades": 0.7, "in_HSE06": {"coupling_eV_per_u½Å": 0.01, "coupling_taken_at": "B_Ga–v_As(-1)", "Sommerfeld_factor_at_300_K": 1.0, "coefficient_at_300_K_cm³_per_s": 1.2e-06, "cross_section_cm²": {"150 K": 3.9e-14, "450 K": 1.8e-14}, "its_activation_energy_near_300_K_eV": -0.02}}, "hole_capture": {"reaction": "B_Ga–v_As(-1) + h⁺ → B_Ga–v_As(0)", "centre": "attractive", "energy_released_eV": {"HSE06": 0.92, "DD-r²SCAN": 0.93, "HISS": 1.16, "r²SCAN": 0.69}, "barrier_rests_on_an_extended_curve_in": "r²SCAN", "barrier_on_the_curves_eV": {"HSE06": 1.16, "DD-r²SCAN": 1.22, "HISS": 1.44, "r²SCAN": 0.52}, "Marcus's_barrier_eV": {"HSE06": 0.14, "DD-r²SCAN": 0.13, "HISS": 0.16, "r²SCAN": 0.06}, "emitted_light_eV": {"HSE06": 0.55, "DD-r²SCAN": 0.54, "HISS": 0.61, "r²SCAN": 0.37}, "its_width_at_0_K_eV": {"HSE06": 0.12, "DD-r²SCAN": 0.12, "HISS": 0.13, "r²SCAN": 0.11}, "doubts_on_the_cross_section": "An attractive centre often captures much faster through its hydrogen-like states.", "direct_multiphonon_cross_section_at_300_K_cm²": {"HSE06": 9.5e-23, "DD-r²SCAN": 9.7e-23, "HISS": 5.5e-24, "r²SCAN": 1e-18}, "its_range_among_the_hybrids_in_decades": 1.2, "in_HSE06": {"coupling_eV_per_u½Å": 0.019, "coupling_taken_at": "B_Ga–v_As(-1)", "Sommerfeld_factor_at_300_K": 4.5, "coefficient_at_300_K_cm³_per_s": 1.5e-15, "cross_section_cm²": {"150 K": "under 1e-24", "450 K": 2.6e-21}, "its_activation_energy_near_300_K_eV": 0.21}}, "agreement_between_methods": {"the_level_lies": {"in the gap's upper half": "HSE06, DD-r²SCAN, HISS and r²SCAN"}, "the_lower_barrier_on_the_curves_is": {"the electron's": "HSE06, DD-r²SCAN, HISS and r²SCAN"}, "the_electron's_capture_is": {"not inverted": "HSE06, DD-r²SCAN, HISS and r²SCAN"}, "the_hole's_capture_is": {"inverted": "HSE06, DD-r²SCAN, HISS and r²SCAN"}, "range_of_λ_among_the_hybrids_as_percent_of_its_mean": 28}, "atoms_in_HSE06": {"orbital_that_takes_the_carrier": "By Löwdin's projections at x = 0.5 and one k-point, which can make like atoms differ, it has 28% on Ga3 (mostly p), 10% on Ga1 (mostly s) and 8% on Ga2 (mostly p), and 15% on the half of the atoms that is furthest from the defect.", "bonds_and_near_distances_that_change_most_Å_from_0_to_-1": ["Ga3–Ga2 3.506 → 2.618", "Ga2–As5 2.516 → 2.912", "Ga1–Ga3 3.500 → 3.747", "Ga2–As4 2.634 → 2.876", "Ga2–B1 4.303 → 4.076", "Ga1–Ga2 2.814 → 2.632", "Ga3–As6 2.488 → 2.593", "Ga1–B1 4.301 → 4.388", "As7–Ga2 2.499 → 2.573"], "shortest_distances_between_a_vacancy's_neighbours_Å": ["Ga–Ga 2.81 → 2.63 (4.01 in the perfect crystal)", "Ga–Ga 3.51 → 2.62 (4.01 in the perfect crystal)", "Ga–Ga 3.50 → 3.75 (4.01 in the perfect crystal)", "Ga–B 4.30 → 4.08 (4.01 in the perfect crystal)", "Ga–B 4.30 → 4.39 (4.01 in the perfect crystal)", "Ga–B 4.43 → 4.41 (4.01 in the perfect crystal)"], "columns": "atom | place at x = 0, in Å from the defect's middle | move to x = 1, in Å | moments at x = 0 and 1, in μB | Bader charges likewise", "nearest_atoms": ["B1 | -0.89 -0.90 -0.89 | -0.01 0.01 0.00 | 0.00 0.00 | 0.17 0.17", "Ga1 | 1.92 2.26 -0.07 | 0.03 0.14 -0.19 | 0.05 0.00 | 0.57 0.52", "Ga2 | -0.07 2.26 1.92 | 0.54 -0.45 -0.08 | 0.05 0.00 | 0.57 0.49", "As1 | -1.82 -1.83 0.68 | 0.00 0.02 0.01 | 0.00 0.00 | -0.62 -0.62", "As2 | 0.68 -1.83 -1.82 | -0.01 0.01 -0.01 | 0.00 0.00 | -0.62 -0.62", "As3 | -1.82 0.68 -1.82 | 0.00 0.02 0.00 | 0.00 0.00 | -0.63 -0.62", "Ga3 | 2.22 -0.37 2.22 | -0.25 0.12 0.17 | 0.35 0.00 | 0.54 0.51", "As4 | -1.72 0.96 3.50 | 0.01 0.00 0.01 | 0.00 0.00 | -0.77 -0.74", "As5 | -1.87 3.68 0.88 | 0.16 -0.15 0.10 | 0.03 0.00 | -0.80 -0.74", "As6 | 3.67 -1.91 0.91 | -0.14 0.14 0.07 | 0.06 0.00 | -0.80 -0.79", "As7 | 0.93 3.72 3.69 | 0.03 -0.10 -0.07 | 0.01 0.00 | -0.81 -0.80"]}, "curves_in_HSE06": {"columns": "x | Q in u½Å | the cell's energy in eV above its own minimum, of B_Ga–v_As(0) | of B_Ga–v_As(-1). Brackets mark a point that the curve leaves out, as one charge's electrons are changing their state there or before it, and a dash one that wasn't obtained.", "points": ["-1.58 | -13.05 | 2.605 | –", "-1.21 | -9.99 | 1.420 | (2.011)", "-0.85 | -7.02 | 0.635 | 1.190", "-0.42 | -3.51 | 0.133 | 0.657", "0.00 | 0.00 | 0.000 | 0.469", "0.17 | 1.38 | 0.013 | 0.408", "0.33 | 2.75 | 0.044 | 0.322", "0.50 | 4.13 | 0.087 | 0.219", "0.67 | 5.51 | 0.144 | 0.117", "0.83 | 6.88 | 0.226 | 0.035", "1.00 | 8.26 | 0.350 | 0.000", "1.35 | 11.15 | 0.884 | 0.254", "1.52 | 12.52 | 1.367 | 0.642", "1.71 | 14.13 | (2.249) | 1.449", "1.89 | 15.62 | (3.488) | 2.652"]}, "host_crystal": {"primitive_cell_Å": ["2.8340 -2.8341 0.0000", "-2.8340 0.0000 -2.8340", "2.8340 2.8341 0.0000"], "supercell_matrix": [[3, 6, 3], [3, 0, 3], [3, 0, -3]], "nearest_image_Å": 17, "means_over_directions_in_r²SCAN": {"optical_permittivity": 11.67, "static_permittivity": 13.6, "mean_longitudinal_optical_phonon_meV": 36}, "masses_of_one_band_and_valley_in_HSE06": {"electron": {"density_of_states": 0.061, "harmonic_mean": 0.061}, "hole": {"density_of_states": 0.58, "harmonic_mean": 0.13}}}, "notes_on_the_results": {"notes_with_values_in_HSE06_unless_they_name_another_method": ["This B_Ga–v_As(0) lies 0.02 eV above the lowest that was found at that charge, though at one k-point that may only reflect how it's turned. The level between the two charges' lowest states is at 0.94 eV from the valence band's edge.", "The search for starts, in HSE06 or r²SCAN, met a state well under its own lowest B_Ga–v_As(-1), at this charge or another, in which the host had rearranged further or another defect had formed. That state wasn't taken as a start.", "At the other charge's structure B_Ga–v_As(-1) has a lower electronic state than the one whose values are given: by 0.08 eV in HSE06 (net spin 0 μB), 0.18 eV in DD-r²SCAN (net spin 0 μB), 0.25 eV in HISS (net spin 0 μB) and 0.09 eV in r²SCAN (net spin 0 μB).", "In the search for starts this pair at -1 lay above its separated parts at every Fermi level, so there it isn't bound, and would last only while they can't move.", "In HSE06, DD-r²SCAN, HISS and r²SCAN an atom moves by over 0.6 Å, so one straight vibration describes the change only roughly.", "In DD-r²SCAN and HISS the carrier moves to other atoms on the way to the valence band, and the curves follow it. Its first orbital might give a lower barrier.", "In this host bonds that should be equal can come out slightly unequal. "]}, "run_times": ["HSE06 relaxation and search for lower electronic states in our DFT code, 3 runs (215 atoms): 26 to 37 s each on one H100.", "HSE06 in our DFT code: both charges' relaxations, the points of both curves, and the searches for lower electronic states (215 atoms): 304 s on one H100.", "HSE06 relaxation of the perfect supercell, and band edges in the primitive cell, in our DFT code (216 atoms): 13 s on one H200.", "HSE06 electron–phonon couplings with the band edges in our DFT code (215 atoms): 74 s on one H100.", "DD-r²SCAN in our DFT code: both charges' relaxations, the points of both curves, and the searches for lower electronic states (215 atoms): 385 s on one H100.", "DD-r²SCAN relaxation of the perfect supercell, and band edges in the primitive cell, in our DFT code (216 atoms): 17 s on one H100.", "HISS in our DFT code: both charges' relaxations, the points of both curves, and the searches for lower electronic states (215 atoms): 382 s on one H100.", "HISS relaxation of the perfect supercell, and band edges in the primitive cell, in our DFT code (216 atoms): 24 s on one H100.", "r²SCAN in our DFT code: both charges' relaxations, the points of both curves, and the searches for lower electronic states (215 atoms): 2,648 s on 32 vCPUs (AMD EPYC 9755).", "r²SCAN relaxation of the perfect supercell, and band edges in the primitive cell, in our DFT code (216 atoms): 34 s on 32 vCPUs (AMD EPYC)."]}